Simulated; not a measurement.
{"series": "The resistivity of Sb in place of an atom in conductors for wiring (those whose own defects typically add over 60 µΩ·cm per at.%)", "what_changes": "the conductor, and the site in a compound", "about": "These values are gathered from the members' own records, and the series may have further members that aren't given here. A pair of members is compared in the methods that have both. The methods disagree on it if two put it in opposite orders, each by more than any stated margin, and it's otherwise too close to tell if one is within that margin. Signs are counted likewise. A percentage is null where the mean size is within the margin. Agreement between methods doesn't show that they're right.", "quantities": [{"quantity": "the added resistivity in the dilute limit, in µΩ·cm per at.%, as a mean over directions", "methods_and_checks": ["The cold residual resistivity of a lone relaxed defect, by plane-wave PAW DFT, with no spin–orbit coupling. This method passed its lab check on elemental metals. The main method differed from the measured residual resistivities of 67 solutes and vacancies, in 12 elemental metals, by 30% on average, where our limit for passing is 35%. The 6 vacancies were off by a factor of 1.6 on average (5 too high), and the 12 solutes in cobalt by a factor of 1.6 on average (11 too low). The worst was a magnetic solute, too low by a factor of 4.9 in r²SCAN, but within a quarter in three other functionals. The main method differed from 6 less certain values, among them Ru's only two, by a factor of 2.3 on average. We found no measurement for Rh, Ir or a compound."], "members": [{"member": "CoSi: Sb on the Co site", "note": "Its final runs have a smearing of 0.03 eV, in place of our usual 0.1, unless this note says otherwise. Defects add very much in this crystal, as they do in semimetals. The value is only the slope at vanishing concentration, with the pure, cold crystal's Fermi level. A whole at.% would shift and blur the bands, and may add far less, as it may at room temperature. Its r²SCAN energy of formation is about 0.7 eV lower than in the small cell, and so may not have converged. In r²SCAN it lies 0.5 eV above two separate defects, Sb on the Si site and Si on the Co site, so it's probably only metastable against parting into those. In r²SCAN, PBEsol, RPBE and LAK the program warns that the defect's disturbance fills the supercell.", "r²SCAN": 4200.0, "PBEsol": 3210.0, "RPBE": 3170.0, "LAK": 5440.0}, {"member": "CoSi: Sb on the Si site", "note": "Its final runs have a smearing of 0.03 eV, in place of our usual 0.1, unless this note says otherwise. Defects add very much in this crystal, as they do in semimetals. The value is only the slope at vanishing concentration, with the pure, cold crystal's Fermi level. A whole at.% would shift and blur the bands, and may add far less, as it may at room temperature. The small cell's value is 17% higher, so the large one's may not have converged. In r²SCAN, PBEsol, RPBE and LAK the program warns that the defect's disturbance fills the supercell.", "r²SCAN": 73.9, "PBEsol": 63.3, "RPBE": 62.0, "LAK": 89.9}, {"member": "MoSi2: Sb on the Mo site", "note": "Defects add very much in this crystal, as they do in semimetals. The value is only the slope at vanishing concentration, with the pure, cold crystal's Fermi level. A whole at.% would shift and blur the bands, and may add far less, as it may at room temperature. Its r²SCAN energy of formation is about 0.5 eV lower than in the small cell, and so may not have converged. In r²SCAN, PBEsol, RPBE and LAK the program warns that the defect's disturbance fills the supercell.", "r²SCAN": 438.0, "PBEsol": 397.0, "RPBE": 503.0, "LAK": 569.0}, {"member": "MoSi2: Sb on the Si site", "note": "Defects add very much in this crystal, as they do in semimetals. The value is only the slope at vanishing concentration, with the pure, cold crystal's Fermi level. A whole at.% would shift and blur the bands, and may add far less, as it may at room temperature. The small cell's value is 50% higher, so the large one's may not have converged. In r²SCAN, PBEsol, RPBE and LAK the program warns that the defect's disturbance fills the supercell.", "r²SCAN": 18.9, "PBEsol": 13.9, "RPBE": 15.6, "LAK": 26.6}], "agreement": {"margin": 0.1, "all methods": {"on_each_member's_sign": {"agree": 4, "disagree": 0}, "on_each_pair's_order": {"agree": 6, "disagree": 0}}, "PBEsol against r²SCAN": {"on_each_member's_sign": {"agree": 4, "disagree": 0}, "on_each_pair's_order": {"agree": 6, "disagree": 0}, "mean_difference": -262.0, "mean_absolute_difference_as_percent_of_the_mean_size": 22.1, "mean_absolute_difference_in_changes_between_members_as_percent_of_their_mean_size": 23.1}, "RPBE against r²SCAN": {"on_each_member's_sign": {"agree": 4, "disagree": 0}, "on_each_pair's_order": {"agree": 6, "disagree": 0}, "mean_difference": -245.0, "mean_absolute_difference_as_percent_of_the_mean_size": 23.5, "mean_absolute_difference_in_changes_between_members_as_percent_of_their_mean_size": 25.5}, "LAK against r²SCAN": {"on_each_member's_sign": {"agree": 4, "disagree": 0}, "on_each_pair's_order": {"agree": 6, "disagree": 0}, "mean_difference": 349.0, "mean_absolute_difference_as_percent_of_the_mean_size": 29.5, "mean_absolute_difference_in_changes_between_members_as_percent_of_their_mean_size": 29.5}}}]}